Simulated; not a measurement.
{"formula": "Sr2CaPd4As3", "space_group": "P-4m2", "property": "plasma frequency and Fermi velocity", "method": {"name": "r²SCAN", "program": "The DFT code and BoltzTraP2 26.3.1", "known_error": "In our tests on 28 metals, its plasma frequencies missed the measured ones by 13% in the median and were mostly too high, most of all in the magnets Fe and FeSn, at 1.7 and 2.6 times the measured."}, "notes": ["BoltzTraP2 interpolated the bands from 105 irreducible k-points. The sums over the Fermi surface are at 300 K, without spin–orbit coupling. The plasma frequency is Drude's, unscreened. All electrons are taken to have one mean free path λ, which isn't calculated. Correlations that make electrons heavier are left out."], "structure": {"cell": {"a": 4.318, "c": 11.304}, "sites": [["Sr", "2g", 0, 0.5, 0.2737], ["Ca", "1a", 0, 0, 0], ["Pd", "1c", 0.5, 0.5, 0.5], ["Pd", "1d", 0, 0, 0.5], ["Pd", "2g", 0, 0.5, 0.8418], ["As", "1b", 0.5, 0.5, 0], ["As", "2g", 0, 0.5, 0.6241]], "relaxed_in": "r²SCAN", "starting_structure": "a calculated one from the Alexandria database"}, "values": {"plasma_frequency_eV": 2.81, "rms_fermi_velocity_1e5_m_per_s": 3.76, "resistivity_times_mean_free_path_1e-16_ohm_m2": 24.5, "lowest_plasma_frequency_eV": 2.76, "highest_plasma_frequency_eV": 2.84, "resistivity_times_mean_free_path_along_best_axis_1e-16_ohm_m2": 21.8, "resistivity_times_mean_free_path_along_worst_axis_1e-16_ohm_m2": 32.6}, "ground_state": {"method": "r²SCAN", "program": "dft", "energy_above_hull_meV_per_atom": 108, "magnetic_order": "none"}, "notes_on_the_results": {"notes": ["The plasma frequency is 2.84 eV in the ab plane and 2.76 along c, with a root mean square of 2.81. On their own k-mesh, these sums have 0.45 states per eV and atom at the Fermi level.", "The resistivity times λ is 21.8 × 10⁻¹⁶ Ω m² in the ab plane and 32.6 along c, with a harmonic mean of 24.5."]}, "run_times": {"this_property": ["r²SCAN single point with band energies (10 atoms, 256 k-points, bands at 50 k-points): 34 s on 4 vCPUs (Intel Xeon).", "r²SCAN single point with band energies, 2 runs (10 atoms, 256 k-points): 41 s (bands at 105 k-points) and 55 s (bands at 320 k-points) on 16 vCPUs (Intel Xeon).", "BoltzTraP2, band interpolation and Boltzmann transport, 2 runs (10 atoms, 6 bands): 3 s (50 irreducible k-points) and 3 s (105 irreducible k-points) on 4 vCPUs (Intel Xeon).", "Together these used 28 vCPU-minutes."]}}